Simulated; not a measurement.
{"title": "Selective deposition: binding and first reactions of acetone on bare Ru(0001)", "notation": "A star marks what is bound to the surface.", "series": [{"series": "Selective deposition: acetone on each surface", "what_changes": "the surface"}, {"series": "Selective deposition: each inhibitor on bare Ru(0001)", "what_changes": "the inhibitor"}], "method": {"slab": "The slab was cut from the bulk crystal, with 4 atomic layers. The lowest 2 are held at the bulk's places. For this record DFT relaxed all but the 32 held atoms of the slab's 64 (Ru₆₄), in a periodic cell of 10.79 by 10.79 Å at 120° (1.01 nm²) that is 25 Å high.", "dft": "Plane-wave PAW DFT, with a cutoff of 540 eV (around which the plane waves fade out), a 3×3 mesh of k-points shifted from Γ by 0.5 and 0.5 of a step, Gaussian smearing of 0.2 eV and a dipole correction. Each gas is one molecule in a box, at the same cutoff. Structures were converged on r²SCAN+rVV10's own forces, to 0.03 eV/Å unless a doubt says otherwise, by our optimiser, in which a learned potential only chooses the next point. Each energy is then a single point with a search for lower electronic states, magnetic ones included. The values in optB88-vdW, rev-vdW-DF2 and RPBE are such single points on r²SCAN+rVV10's structures, and not those methods' own minima or saddles. RPBE has no dispersion term, so can put a state that dispersion binds, as it does a large adsorbed molecule, far too high.", "search_for_poses": "Poses of the whole molecule were proposed by the learned potential PET-MAD-S 1.6.0 and another learned potential, from 240 starts and by brief heating. DFT relaxed 6 of the lowest. The bound state is the lowest that stayed whole, of those and of the reactions' own starts, and a lower one may exist.", "search_for_reactions": "The sorts of reaction were chosen by rule, from the molecule's groups and the face's sites. Each was searched with the potential PET-MAD (PET-MAD-S 1.6, learned from r²SCAN without spin), with D3(BJ) added, from many docked starts at a few sites of each kind and from the lowest poses, by climbing from half-made bonds and by driving them. DFT followed the likeliest paths of the likeliest sorts, going by their tops and by how firmly their products are held. A product is its own path's, and a lower one may lie at another site. A saddle has a negative curvature in DFT, and was followed down on both sides. No barrier was searched for between the gas, the bound state and a path's own start. A lower path, or another reaction altogether, may exist.", "warnings": "The optimiser's points go through the program's interface for dynamics, which can warn of a trajectory's energy whenever the search jumps to an unrelated structure. A real change of electronic state at a given structure shows against its single point, and is then listed as a doubt.", "states": "All of these are r²SCAN+rVV10's, unless a key names another method. An atom's number is its place in the cell, and a bonded neighbour is any atom within about 1.3 times the sum of the covalent radii, which at a saddle can be a mere contact. Energies count from the surface before the step, with any arriving gas far away. An imaginary wavenumber is from DFT's curvature along a direction that the optimiser's model gave, so its size is a lower limit. Where a molecule has no bound empty level, its LUMO is a state of its box. A d band's centre is taken from 10 eV below the Fermi level to 5 eV above. The dipole is the whole cell's, and is positive where its positive end is on top. Lists of vibrations hold the other atoms still, and so can give a smaller imaginary one. Positions are those of the molecule and the atoms that hold it, with the vacuum along +z."}, "known_errors": ["This method's transition states missed our check against measurements: r²SCAN+rVV10 put 18 of 19, mostly of small molecules on silicon and metals, lower against the gas than experiments do, and was off by 0.38 eV on average (76% of their mean size, or 3.7 decades in a rate at 250 °C), and rev-vdW-DF2 by 0.30 eV (59%). A second check judged r²SCAN+rVV10's mean errors by pass marks that we fixed beforehand. Its measurements are mostly of small molecules, and its desorptions mostly of weakly bound ones, near 200 K. The 55 free-energy barriers to desorption from metals were 22% off, mostly too high, which passes, but is no better than guessing one value for all (rev-vdW-DF2 was 30% off, mostly too low, and misses). Without Au and Ag r²SCAN+rVV10's error is 32%, which would miss. The 31 on bare oxides and graphite were 18% off, which passes (rev-vdW-DF2 was 29% off, and misses). The 20 prefactors of desorption were 1.5 decades off, mostly too high, which only just passes, but is no better than guessing one value for all. The 16 free-energy barriers to a first reaction on metals were 26% off, mostly too low, which misses (rev-vdW-DF2 was 26% off, mostly too low, and misses). The 14 free-energy barriers to a layer's decomposition on metals were 51% off, mostly too high, which misses, and is no better than guessing one value for all (rev-vdW-DF2 was 50% off, and misses). The worst was four times too high, in a perfect layer that left its fragments no free site, and 3 more layers gave no value. The 10 chances that a precursor reacts at a collision were 4.2 decades off, too high in 8, which misses, and is no better than guessing one value for all (rev-vdW-DF2 was 4.0 decades off, too high in 8, and misses). About half of those references are our estimates from the dose that saturates a face, whereas the calculation is for its best site. The 12 chances that H₂ or CH₄ reacts at a collision with a metal were 1.6 decades off, too high in 12, which passes (rev-vdW-DF2 was 1.0 decades off, too high in 10, and passes). The 43 full layers' densities were 27% off, which misses. On metals the outcome was right for 42 of 43 molecules that react on heating, and 18 of 27 that leave whole, which misses. Another 5 of its slowest cases hadn't ended. No rate was checked for a precursor of Mo, Ru or Hf, on a native oxide, or for any precursor on a layer.", "In r²SCAN+rVV10, 39 bound states moved by 0.02 eV on average (1% of the binding), and by 0.2 eV at most. The tops of 34 fastest reactions moved by 0.11 eV (11% of the barrier): four were lower by 0.1 to 0.5 eV, and three were higher, the worst by 0.8 and 1.2 eV. Once a slower reaction's top fell by 0.5 eV, which made it the fastest. Both searches share their potentials and their rules for sites, so they can miss the same path.", "Outside the rates, energies are electronic ones, extrapolated to no smearing, with no zero-point, thermal or entropy terms and no spin–orbit coupling. They hold for this slab and coverage, and the slab's size wasn't varied for this case.", "The face is one ideal slab, without steps, defects or impurities other than any that its description names, and it carries one such molecule in each cell.", "These are calculated steps on ideal slabs, and no forecast of whether or where a film grows, even where the methods agree. A rule that we built on such steps called 22 of 50 published cases of selective deposition rightly (44%), where always saying “no selectivity” gets 25."], "binding": {"value": {"quantity": "adsorption energy, which is negative where it binds. With its sign turned it's the barrier to desorption, if none lies in the way of adsorption", "eV": {"r²SCAN+rVV10": -1.29, "optB88-vdW": -1.05, "rev-vdW-DF2": -1.06, "RPBE": 0.26}, "agreement": "The slab's 3 methods with dispersion agree on the sign, and span 0.24 eV, or 19% of r²SCAN+rVV10's value. RPBE, without dispersion, has the opposite sign to r²SCAN+rVV10."}, "relaxed_poses_above_the_lowest_in_r²SCAN+rVV10_eV": "0.00, 0.00, 0.01, 0.22, 0.23, 0.24. These are the relaxations' own energies, before any search for a lower magnetic state.", "held_by": "1 bond between its C and the face's Ru and 2 bonds between its O and the face's Ru", "shortest_distances_Å": {"its C to the face's Ru": 2.13, "its O to the face's Ru": 2.16}, "its_most_stretched_bond": "C–O, by 17%", "states": {"the surface alone": {"bonded_neighbours_Å": {"Ru50": "9 Ru at 2.57 to 2.70", "Ru54": "9 Ru at 2.57 to 2.70"}, "bader_charges_e": {"Ru50": -0.06, "Ru54": -0.06}, "work_function_eV": 5.15, "d_band_centres_from_the_fermi_level_eV": {"Ru50": -1.65, "Ru54": -1.65}, "dipole_e_Å": 0.02}, "the free molecule": {"bonded_neighbours_Å": {"C66": "O68 1.21, C65 1.51, C67 1.51", "O68": "C66 1.21"}, "bader_charges_e": {"C66": 1.07, "O68": -1.19}, "homo_lumo_gap_eV": {"r²SCAN+rVV10": 4.62}}, "the bound molecule": {"bonded_neighbours_Å": {"Ru50": "O68 2.16, 9 Ru at 2.58 to 2.77", "Ru54": "C66 2.13, 9 Ru at 2.59 to 2.72", "C66": "O68 1.41, C65 1.51, C67 1.51, Ru54 2.13", "O68": "C66 1.41, Ru50 2.16, Ru49 2.16"}, "bader_charges_e": {"Ru50": 0.16, "Ru54": 0.11, "C66": 0.38, "O68": -1.03, "sum over the atoms from the gas": -0.61}, "work_function_eV": 4.62, "dipole_e_Å": 0.31}}, "vibrations": {"method": "r²SCAN+rVV10, harmonic, with imaginary wavenumbers written as negative", "moving_atoms": "C3H6O", "zero_point_energy_less_the_reactants_eV": -0.0, "wavenumbers_per_cm": [3099, 3093, 2988, 2985, 2861, 2853, 1465, 1448, 1428, 1409, 1371, 1358, 1168, 1145, 1060, 967, 917, 910, 765, 542, 487, 419, 332, 270, 245, 217, 213, 148, 108, 60]}, "positions_Å": "Ru49 1.30 0.82 12.34; Ru50 0.01 3.06 12.34; Ru54 2.71 3.13 12.30; C65 1.86 4.09 15.10; C66 2.16 2.82 14.34; C67 3.11 1.92 15.11; O68 0.97 2.12 14.03; H69 1.36 3.85 16.06; H70 2.77 4.65 15.31; H71 1.15 4.74 14.55; H72 4.05 2.44 15.31; H73 3.33 0.99 14.57; H74 2.66 1.62 16.07"}, "reactions": [{"sort": "scission of one of its C–H bonds", "equation": "acetone → C₃H₅O* + H*, by C–H scission", "reacting_bonds": {"where_the_path's_search_began": "at a C bonded to one C and three H, over one Ru atom", "bonds_to_break": ["C65–H70"], "pairs_that_the_search_drew_together": ["H70–Ru55", "C65–Ru55"]}, "outcome": "One saddle was found on the path. The product has a lower form, which a learned potential found and DFT relaxed, and the way to it wasn't calculated. The reaction energy is that form's.", "values": [{"quantity": "barrier, from the bound molecule to the highest saddle", "eV": {"r²SCAN+rVV10": 0.31, "optB88-vdW": 0.51, "rev-vdW-DF2": 0.4, "RPBE": 0.46}, "agreement": "The slab's 3 methods with dispersion span 0.20 eV, or 65% of r²SCAN+rVV10's value."}, {"quantity": "energy of the highest saddle, from the reactants apart", "eV": {"r²SCAN+rVV10": -0.98, "optB88-vdW": -0.54, "rev-vdW-DF2": -0.66, "RPBE": 0.72}, "agreement": "The slab's 3 methods with dispersion agree on the sign, and span 0.44 eV, or 45% of r²SCAN+rVV10's value. RPBE, without dispersion, has the opposite sign to r²SCAN+rVV10."}, {"quantity": "reaction energy with all the products on the surface, from the reactants apart", "eV": {"r²SCAN+rVV10": -1.96, "optB88-vdW": -1.48, "rev-vdW-DF2": -1.62, "RPBE": -0.17}, "agreement": "The slab's 3 methods with dispersion agree on the sign, and span 0.48 eV, or 24% of r²SCAN+rVV10's value. RPBE, without dispersion, has the same sign as r²SCAN+rVV10."}], "states": [{"state": "the path's start", "is": "a minimum", "energy_eV": -1.0, "lengths_Å": {"C65–H70": 1.22, "H70–Ru55": 1.8, "C65–Ru55": 2.36}, "bonded_neighbours_Å": {"Ru55": "H70 1.80, C66 2.31, C65 2.36, 9 Ru at 2.70 to 2.75", "C65": "H71 1.09, H69 1.09, H70 1.22, C66 1.48, Ru55 2.36", "H70": "C65 1.22, Ru55 1.80"}, "bader_charges_e": {"Ru55": 0.04, "C65": -0.09, "H70": -0.01, "sum over the atoms from the gas": -0.44}, "work_function_eV": 4.29, "dipole_e_Å": 0.48, "other_bonds_since_the_reactants": "Ru54–O68, Ru55–C66 and Ru59–H73 formed"}, {"state": "the saddle", "is": "a saddle", "energy_eV": -0.98, "lengths_Å": {"C65–H70": 1.39, "H70–Ru55": 1.72, "C65–Ru55": 2.3}, "imaginary_wavenumber_per_cm": 645, "bonded_neighbours_Å": {"Ru55": "H70 1.72, C65 2.30, C66 2.34, 9 Ru at 2.70 to 2.75", "C65": "H69 1.09, H71 1.09, H70 1.39, C66 1.45, Ru55 2.30", "H70": "C65 1.39, Ru55 1.72"}, "bader_charges_e": {"Ru55": 0.06, "C65": -0.12, "H70": -0.03, "sum over the atoms from the gas": -0.47}, "work_function_eV": 4.32, "dipole_e_Å": 0.47, "other_bonds_since_the_reactants": "Ru54–O68, Ru55–C66 and Ru59–H73 formed"}, {"state": "the path's end", "is": "a minimum", "energy_eV": -1.57, "lengths_Å": {"C65–H70": 2.35, "H70–Ru55": 1.87, "C65–Ru55": 2.21}, "bonded_neighbours_Å": {"Ru55": "H70 1.87, C65 2.21, 9 Ru at 2.66 to 2.77", "C65": "H69 1.08, H71 1.09, C66 1.42, Ru55 2.21", "H70": "Ru56 1.83, Ru51 1.84, Ru55 1.87"}, "bader_charges_e": {"Ru55": 0.15, "C65": -0.14, "H70": -0.25, "sum over the atoms from the gas": -0.7}, "work_function_eV": 4.45, "dipole_e_Å": 0.4, "other_bonds_since_the_reactants": "Ru51–H70, Ru54–O68, Ru56–H70 and Ru59–H73 formed"}, {"state": "the settled product", "bonded_neighbours_Å": {"Ru55": "C65 2.21, C66 2.23, 9 Ru at 2.60 to 2.75", "C65": "H69 1.09, H71 1.13, C66 1.44, Ru55 2.21, Ru50 2.42", "H70": "Ru52 1.89, Ru63 1.89, Ru51 1.90"}, "bader_charges_e": {"Ru55": 0.09, "C65": -0.24, "H70": -0.28}, "work_function_eV": 4.49, "dipole_e_Å": 0.38}], "vibrations_at_its_top": {"method": "r²SCAN+rVV10, harmonic, with imaginary wavenumbers written as negative", "moving_atoms": "C3H6O", "zero_point_energy_less_the_reactants_eV": -0.14, "wavenumbers_per_cm": [3153, 3124, 3065, 3006, 2528, 1697, 1535, 1441, 1402, 1350, 1286, 1253, 1114, 1084, 1010, 970, 909, 813, 639, 482, 456, 394, 340, 317, 281, 214, 126, 109, 77, -644]}, "positions_Å": {"the saddle": "Ru54 2.68 3.10 12.32; Ru55 1.34 5.46 12.47; Ru59 4.08 5.48 12.31; C65 1.06 5.26 14.74; C66 2.35 4.67 14.43; C67 3.59 5.39 14.88; O68 2.46 3.35 14.33; H69 1.10 6.16 15.35; H70 0.27 5.83 13.76; H71 0.32 4.53 15.08; H72 3.44 6.45 15.07; H73 4.51 5.25 14.23; H74 3.95 4.90 15.79", "the settled product": "Ru50 0.00 3.12 12.33; Ru51 -1.38 5.47 12.31; Ru52 -2.70 7.81 12.33; Ru54 2.76 3.13 12.31; Ru55 1.29 5.46 12.33; Ru59 4.03 5.40 12.33; Ru63 -4.06 5.44 12.33; C65 0.67 4.48 14.22; C66 1.99 5.04 14.41; C67 2.22 6.16 15.36; O68 3.08 4.31 14.09; H69 -0.13 4.96 14.78; H70 -2.72 6.25 13.40; H71 0.63 3.36 14.28; H72 2.42 5.75 16.36; H73 1.35 6.82 15.42; H74 3.10 6.75 15.06"}}], "rates": {"about": "Rates are by transition-state theory, from each named method's energies on r²SCAN+rVV10's structures, with a value for each temperature. The spread is the range of the methods' logarithms. rev-vdW-DF2 and optB88-vdW are close kin, so their agreement shows little. Gases are ideal, with their translation, rigid rotation, symmetry number and spin. Calculated vibrations are r²SCAN+rVV10's harmonic ones, of the whole molecule and of the surface's light atoms that it engages. A small imaginary one counts as real, and any under 50 cm⁻¹ is raised to that. Every site is taken to cover 0.2 nm², to match the calculated one, to ignore its neighbours and to trap each molecule that strikes it while it's empty. Desorption follows from that by detailed balance. “At once” marks a constant over kT/h, about 10¹³ s⁻¹, where this theory fails and no spread is given. A reaction's rate is how fast an unreacted site is converted for good, if that were its only reaction. A product can fall back until its by-product leaves, or until a further step uses it up, which is assumed to take a second. Only the time that a site spends unreacted is counted, so a rate can exceed that step's. An H atom that splits off an arriving molecule on a metal is assumed not to return. The rate includes the wait for a molecule, so it can't exceed the collisions, and methods that all reach that limit may still differ on the barrier. Tunnelling, other conformers and a weakly bound molecule's free gliding are left out, so the spread isn't the whole error. These are single steps on an ideal face, and not rates of growth.", "celsius": [150, 250, 350, 450], "gas_pressure_Pa": 10, "log10_collisions_with_a_site_per_second": [4.5, 4.5, 4.4, 4.4], "the_whole_molecule": {"vibrations": "calculated", "entropy_of_adsorption_J_per_mol_K_at_250_C_and_1_bar": -199, "desorption": {"log10_prefactor_per_second_at_250_C": 18.6, "arrhenius_activation_energy_eV_at_250_C": {"r²SCAN+rVV10": 1.25, "rev-vdW-DF2": 1.02, "optB88-vdW": 1.01}, "log10_rate_constant_per_second": {"r²SCAN+rVV10": [3.7, 6.6, 8.5, 9.9], "rev-vdW-DF2": [6.4, 8.8, 10.3, 11.4], "optB88-vdW": [6.6, 8.9, 10.4, 11.5], "spread": [2.9, 2.3, 1.9, 1.6]}}, "log10_share_of_sites_taken_if_it_did_not_react": {"r²SCAN+rVV10": [-0.1, -2.1, -4.1, -5.5], "rev-vdW-DF2": [-1.9, -4.3, -5.9, -7.0], "optB88-vdW": [-2.1, -4.4, -6.0, -7.1], "spread": [2.0, 2.3, 1.9, 1.6]}}, "reactions": [{"equation": "acetone → C₃H₅O* + H*, by C–H scission", "note": "By r²SCAN+rVV10 at 350 °C its H could return within a second, so its rate holds only if that H is carried off.", "vibrations": "calculated", "over_its_transition_state_from_the_bound_molecule": {"log10_prefactor_per_second_at_250_C": 12.9, "arrhenius_activation_energy_eV_at_250_C": {"r²SCAN+rVV10": 0.2, "rev-vdW-DF2": 0.29, "optB88-vdW": 0.4}, "log10_rate_constant_per_second": {"r²SCAN+rVV10": [10.5, 11.0, 11.3, 11.5], "rev-vdW-DF2": [9.5, 10.1, 10.6, 10.9], "optB88-vdW": [8.2, 9.1, 9.7, 10.1], "spread": [2.3, 1.9, 1.6, 1.4]}}, "log10_reverse_rate_constant_per_second": {"r²SCAN+rVV10": [1.2, 3.5, 5.1, 6.2], "rev-vdW-DF2": [1.5, 3.7, 5.3, 6.4], "optB88-vdW": [1.7, 3.9, 5.4, 6.5], "spread": [0.5, 0.4, 0.3, 0.3]}, "log10_chance_that_a_colliding_molecule_reacts_before_it_leaves": {"r²SCAN+rVV10": [0.0, 0.0, 0.0, 0.0], "rev-vdW-DF2": [0.0, 0.0, -0.2, -0.7], "optB88-vdW": [0.0, -0.2, -0.8, -1.4], "spread": [0.0, 0.2, 0.8, 1.4]}, "log10_rate_per_site_per_second": {"r²SCAN+rVV10": [4.5, 4.5, 4.4, 4.4], "rev-vdW-DF2": [4.5, 4.5, 4.2, 3.8], "optB88-vdW": [4.5, 4.2, 3.6, 3.0], "spread": [0.0, 0.3, 0.8, 1.4]}}]}, "run_times": ["placing of the adsorbate's starts, by geometry alone: 3 s on 4 vCPUs (AMD EPYC).", "relaxations with a learned potential, and not DFT, 2 runs (74 atoms): 1 to 21 s each on one shared H100.", "anneals by molecular dynamics, and relaxations with a learned potential, and not DFT, 2 runs (74 atoms): 35 to 90 s each on one shared H100.", "search for poses with the learned potential PET-MAD-S 1.6.0 and D3 (74 atoms): 830 s on 16 vCPUs (Intel Xeon).", "r²SCAN+rVV10 relaxation, with the learned potential PET-MAD choosing the steps, 8 runs (64 to 74 atoms): 88 to 468 s each on 16 vCPUs (AMD EPYC, Intel Xeon).", "r²SCAN+rVV10 single point, with a search for lower electronic states, 6 runs (64 to 74 atoms): 584 to 1,945 s each on 16 vCPUs (AMD EPYC, Intel Xeon).", "r²SCAN+rVV10 relaxation of a molecule in the DFT code, with the learned potential PET-MAD choosing the steps (10 atoms): 32 s on 8 vCPUs (AMD EPYC).", "r²SCAN+rVV10 single point of a molecule in the DFT code, with a search for lower electronic states (10 atoms): 22 s on 8 vCPUs (AMD EPYC).", "search for the step's paths with the learned potential PET-MAD and D3(BJ) (74 atoms): 1,604 s on 16 vCPUs (Intel Xeon).", "r²SCAN+rVV10 search for saddles and their ends in the DFT code, with the learned potential PET-MAD choosing the steps (74 atoms): 3,392 s on 32 vCPUs (Intel Xeon).", "rev-vdW-DF2 single point, with a search for lower electronic states, 3 runs (64 to 74 atoms): 382 to 1,417 s each on 16 vCPUs (Intel Xeon).", "optB88-vdW single point, with a search for lower electronic states, 3 runs (64 to 74 atoms): 253 to 1,021 s each on 16 vCPUs (AMD EPYC, Intel Xeon).", "RPBE single point, with a search for lower electronic states, 3 runs (64 to 74 atoms): 207 to 782 s each on 16 vCPUs (AMD EPYC, Intel Xeon).", "rev-vdW-DF2 single point of a molecule in the DFT code, with a search for lower electronic states (10 atoms): 21 s on 8 vCPUs (AMD EPYC).", "optB88-vdW single point of a molecule in the DFT code, with a search for lower electronic states (10 atoms): 19 s on 8 vCPUs (AMD EPYC).", "RPBE single point of a molecule in the DFT code, with a search for lower electronic states (10 atoms): 9 s on 8 vCPUs (AMD EPYC).", "rev-vdW-DF2 single points on 3 structures in the DFT code, with a search for lower electronic states (74 atoms): 1,178 s on 16 vCPUs (AMD EPYC).", "optB88-vdW single points on 3 structures in the DFT code, with a search for lower electronic states (74 atoms): 857 s on 16 vCPUs (AMD EPYC).", "RPBE single points on 3 structures in the DFT code, with a search for lower electronic states (74 atoms): 964 s on 16 vCPUs (AMD EPYC).", "r²SCAN+rVV10 force constants by finite differences in the DFT code, 3 runs (74 atoms): 2,060 to 2,787 s each on 16 vCPUs (AMD EPYC).", "r²SCAN+rVV10 force constants by finite differences in the DFT code (10 atoms): 197 s on 8 vCPUs (AMD EPYC)."]}